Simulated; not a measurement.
{"series": "β-Hydride elimination from OiPr in In(OiPr)Z2, in the gas", "what_changes": "the ligand Z, which stays", "about": "These values are gathered from the members' own records, and the series may have further members that aren't given here. A pair of members is compared in the methods that have both. The methods disagree on it if two put it in opposite orders, each by more than any stated margin, and it's otherwise too close to tell if one is within that margin. Signs are counted likewise. A percentage is null where the mean size is within the margin. Agreement between methods doesn't show that they're right.", "quantities": [{"quantity": "the reaction's enthalpy at 298 K, in kJ/mol", "methods_and_checks": ["Single points, in Gaussian bases, on PBE0-D3(BJ) structures, with shared vibrational and spin–orbit terms. CCSD(T) is in a triple-zeta basis, with MP2's correction to quadruple zeta. A member may never have been made. The check that follows covers only the members that are marked as within it. On 16 measured enthalpies of reductive elimination (of H2, CH4, SiH4 or a halogen, mostly from groups 13 and 14), ωB97M-V is off by a mean of 11 kJ/mol (3.7%), and passes the marks that were set beforehand."], "members": [{"member": "InH2(OiPr) (Z = H)", "ωB97M-V": 81.7, "PBE0-D3(BJ)": 86.4, "r²SCAN-D4": 88.4, "ωB97M(2)": 88.6, "CCSD(T)": 91.1}, {"member": "InMe2(OiPr) (Z = Me)", "ωB97M-V": 89.5, "PBE0-D3(BJ)": 93.9, "r²SCAN-D4": 95.7, "ωB97M(2)": 96.1, "CCSD(T)": 99.3}, {"member": "In(OiPr)3 (Z = OiPr, isopropoxo)", "ωB97M-V": 68.5, "PBE0-D3(BJ)": 72.5, "r²SCAN-D4": 74.8, "ωB97M(2)": 74.8, "CCSD(T)": 77.4}], "agreement": {"margin": 4.0, "all methods": {"on_each_member's_sign": {"agree": 3, "disagree": 0}, "on_each_pair's_order": {"agree": 3, "disagree": 0}}, "PBE0-D3(BJ) against ωB97M-V": {"on_each_member's_sign": {"agree": 3, "disagree": 0}, "on_each_pair's_order": {"agree": 3, "disagree": 0}, "mean_difference": 4.37, "mean_absolute_difference_as_percent_of_the_mean_size": 5.5, "mean_absolute_difference_in_changes_between_members_as_percent_of_their_mean_size": 3.3}, "r²SCAN-D4 against ωB97M-V": {"on_each_member's_sign": {"agree": 3, "disagree": 0}, "on_each_pair's_order": {"agree": 3, "disagree": 0}, "mean_difference": 6.4, "mean_absolute_difference_as_percent_of_the_mean_size": 8.0, "mean_absolute_difference_in_changes_between_members_as_percent_of_their_mean_size": 2.4}, "ωB97M(2) against ωB97M-V": {"on_each_member's_sign": {"agree": 3, "disagree": 0}, "on_each_pair's_order": {"agree": 3, "disagree": 0}, "mean_difference": 6.6, "mean_absolute_difference_as_percent_of_the_mean_size": 8.3, "mean_absolute_difference_in_changes_between_members_as_percent_of_their_mean_size": 2.9}, "CCSD(T) against ωB97M-V": {"on_each_member's_sign": {"agree": 3, "disagree": 0}, "on_each_pair's_order": {"agree": 3, "disagree": 0}, "mean_difference": 9.37, "mean_absolute_difference_as_percent_of_the_mean_size": 11.7, "mean_absolute_difference_in_changes_between_members_as_percent_of_their_mean_size": 4.3}}}, {"quantity": "the saddle point's enthalpy over the separate reactants at 298 K, in kJ/mol", "methods_and_checks": ["Single points, in Gaussian bases, on PBE0-D3(BJ) structures, with shared vibrational and spin–orbit terms. CCSD(T) is in a triple-zeta basis, with MP2's correction to quadruple zeta. A member may never have been made. The check that follows covers only the members that are marked as within it. A check on 9 measured activation energies (of β-hydride elimination from alkyls of B, Al and Ga, and of the decay of SiH4, Si2H6 and GeH4) missed its marks, as only 5 gave a saddle in PBE0. With ωB97M-V added for such saddles, 9 of the same cases give one, and ωB97M-V is off by a mean of 10 kJ/mol (6.3%), and most on Si2H6, whose saddle lies under its products. Its changes between like molecules are 83% off, and too few are clear for a verdict."], "members": [{"member": "InH2(OiPr) (Z = H)", "ωB97M-V": 93.4, "PBE0-D3(BJ)": 89.8, "r²SCAN-D4": 80.2, "ωB97M(2)": 97.9, "CCSD(T)": 99.8}, {"member": "InMe2(OiPr) (Z = Me)", "ωB97M-V": 97.6, "PBE0-D3(BJ)": 94.2, "r²SCAN-D4": 84.4, "ωB97M(2)": 101.7, "CCSD(T)": 103.5}, {"member": "In(OiPr)3 (Z = OiPr, isopropoxo)", "ωB97M-V": 118.8, "PBE0-D3(BJ)": 114.9, "r²SCAN-D4": 107.1, "ωB97M(2)": 124.0, "CCSD(T)": 125.4}], "agreement": {"margin": 4.0, "all methods": {"on_each_member's_sign": {"agree": 3, "disagree": 0}, "on_each_pair's_order": {"agree": 2, "disagree": 0, "too_close_to_tell": 1}}, "PBE0-D3(BJ) against ωB97M-V": {"on_each_member's_sign": {"agree": 3, "disagree": 0}, "on_each_pair's_order": {"agree": 3, "disagree": 0}, "mean_difference": -3.63, "mean_absolute_difference_as_percent_of_the_mean_size": 3.5, "mean_absolute_difference_in_changes_between_members_as_percent_of_their_mean_size": 2.0}, "r²SCAN-D4 against ωB97M-V": {"on_each_member's_sign": {"agree": 3, "disagree": 0}, "on_each_pair's_order": {"agree": 3, "disagree": 0}, "mean_difference": -12.7, "mean_absolute_difference_as_percent_of_the_mean_size": 12.3, "mean_absolute_difference_in_changes_between_members_as_percent_of_their_mean_size": 5.9}, "ωB97M(2) against ωB97M-V": {"on_each_member's_sign": {"agree": 3, "disagree": 0}, "on_each_pair's_order": {"agree": 2, "disagree": 0, "too_close_to_tell": 1}, "mean_difference": 4.6, "mean_absolute_difference_as_percent_of_the_mean_size": 4.5, "mean_absolute_difference_in_changes_between_members_as_percent_of_their_mean_size": 4.3}, "CCSD(T) against ωB97M-V": {"on_each_member's_sign": {"agree": 3, "disagree": 0}, "on_each_pair's_order": {"agree": 2, "disagree": 0, "too_close_to_tell": 1}, "mean_difference": 6.3, "mean_absolute_difference_as_percent_of_the_mean_size": 6.1, "mean_absolute_difference_in_changes_between_members_as_percent_of_their_mean_size": 2.8}}}]}